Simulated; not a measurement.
{"formula": "CaPtGe", "space_group": "Pnma", "property": "electric field gradients and quadrupole couplings", "method": {"name": "r²SCAN", "program": "dft", "known_error": "These runs use's own PAW data, which differ from the ground state's."}, "notes": ["The gradients are for atoms at rest. Vzz is the tensor's principal value of largest size. A coupling is the size of eQVzz/h, for the isotope's tabulated quadrupole moment Q (Stone, IAEA, INDC(NDS)-0833, 2021).", "Spin–orbit coupling is left out, which can move the gradients at and beside Pt. In our tests it moved some heavy elements' by next to nothing, and Bi's in Bi₂Se₃ by over half.", "We haven't compared a gradient at Pt with measurement, so the known error doesn't cover it."], "caution": "Some of these results are doubtful; see the notes after them.", "values": {"sites": {"Ca": {"Vzz_1e21_V_per_m2": 0.82, "asymmetry": 0.37, "isotope": "43Ca", "quadrupole_coupling_size_MHz": 0.813, "highest_NQR_line_MHz": 0.172}, "Pt": {"Vzz_1e21_V_per_m2": 19.8, "asymmetry": 0.27, "Vzz_axis": "at 84° to its shortest bond (to Ge)"}, "Ge": {"Vzz_1e21_V_per_m2": 8.75, "asymmetry": 0.02, "isotope": "73Ge", "quadrupole_coupling_size_MHz": 41.5, "highest_NQR_line_MHz": 6.91}}}, "structure": {"cell": {"a": 7.178, "b": 4.418, "c": 7.42}, "sites": [["Ca", "4c", 0.0068, 0.25, 0.1966], ["Pt", "4c", 0.3022, 0.25, 0.9079], ["Ge", "4c", 0.1807, 0.25, 0.5828]], "relaxed_in": "r²SCAN", "starting_structure": "a measured one from the Crystallography Open Database"}, "ground_state": {"method": "r²SCAN", "program": "dft", "energy_above_hull_meV_per_atom": 0, "magnetic_order": "none"}, "notes_on_the_results": {"notes": ["By Löwdin's projections in the DFT code, Pt's d orbitals hold 9.03 electrons, and dxy + dx²−y² − (dxz + dyz)/2 − dz² is −0.03, with z along the axis of Vzz. These counts move charge from anions to cations, so they compare only between sites with like neighbours, and to about 0.03 electron. A positive imbalance makes Vzz more positive, but uneven p orbitals, which aren't counted, often outweigh it.", "The gradient at Pt is what is left of large parts that cancel.", "At Ca and Ge, a coarser mesh of k-points may change the gradient by up to a quarter, or by 0.04 × 10²¹ V/m² where it is small.", "The remaining notes are on the crystal's structure and ground state.", "Learned potentials relaxed some other structures of this formula and put them higher, and DFT didn't calculate them, so one may still be lower."]}, "run_times": {"this_property": ["r²SCAN single point with electric field gradients (12 atoms, 840 k-points): 3.8 min on 4 vCPUs (Intel Xeon).", "r²SCAN single point with electric field gradients on a coarser k-mesh as a check (12 atoms, 400 k-points): 24 s on 4 vCPUs (Intel Xeon).", "r²SCAN single point (12 atoms, 400 k-points): 14 s on 16 vCPUs (AMD EPYC).", "Together these used 20 vCPU-minutes."]}}